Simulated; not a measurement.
{"formula": "RuRhAlGe", "space_group": "F-43m", "property": "relaxed structure and formation energy", "method": {"name": "r²SCAN", "program": "dft", "known_error": "On alloys and other crystals with few anions or none in our tests, it missed measured formation enthalpies by 0.05 eV per atom and volumes by 1.5% on average. Its competing phases and elements may have used any of our builds. Put on one zero, their energies agreed within 0.13 meV per atom in nine of ten, but about one magnetic run in fifty ended in another state."}, "notes": ["A learned potential took the relaxation's first steps, and DFT finished it. No distortion of lower symmetry was looked for, except any that an order of spins or orbitals brings, so the crystal may be unstable against one.", "The hull is built from a list of measured and predicted phases of these elements, in the same method. Most of those were relaxed by a learned potential and then loosely by DFT, which in a few left the potential's cell as it was.", "In our tests the cohesive energies of 22 transition metals missed by 0.4 eV per atom on average, and a compound carries its elements' errors in proportion.", "The states at the Fermi level are averaged over about 0.1 eV.", "The formation energy is relative to hcp Ru, fcc Rh, fcc Al and diamond Ge.", "Our list of phases has no other structure of this formula, so none was compared."], "structure": {"cell": {"a": 5.987}, "sites": [["Ru", "4a", 0, 0, 0], ["Rh", "4b", 0.5, 0.5, 0.5], ["Al", "4c", 0.25, 0.25, 0.25], ["Ge", "4d", 0.75, 0.75, 0.75]], "relaxed_in": "r²SCAN", "before_relaxation": {"source": "a calculated one from the Alexandria database", "space_group": "F-43m", "cell": {"a": 6.044}, "sites": [["Ru", "4a", 0, 0, 0], ["Rh", "4b", 0.5, 0.5, 0.5], ["Al", "4c", 0.25, 0.25, 0.25], ["Ge", "4d", 0.75, 0.75, 0.75]]}}, "values": {"formation_energy_eV_per_atom": -0.628, "energy_above_hull_meV_per_atom": 99, "cohesive_energy_eV_per_atom": 5.43, "band_gap_eV": 0.0, "states_at_fermi_level_per_eV_per_atom": 0.27, "unenhanced_sommerfeld_coefficient_mJ_per_K2_per_mol_of_atoms": 0.63, "density_g_per_cm3": 9.4, "volume_Å3_per_atom": 13.41, "magnetic_order": "none", "dimensions_of_bonding": 3, "is_polar": false, "nearest_neighbours_Å": {"Rh–Al": 2.59, "Ru–Al": 2.59, "Ru–Ge": 2.59}, "neighbours": {"Ru": "4 Al at 2.59 Å, 4 Ge at 2.59 Å and 6 Rh at 2.99 Å", "Rh": "4 Al at 2.59 Å, 4 Ge at 2.59 Å and 6 Ru at 2.99 Å", "Al": "4 Ru at 2.59 Å, 4 Rh at 2.59 Å and 6 Ge at 2.99 Å", "Ge": "4 Ru at 2.59 Å, 4 Rh at 2.59 Å and 6 Al at 2.99 Å"}, "lowest_mixture_of_other_formulas": [{"formula": "RuRh5Al6", "space_group": "Immm", "share_of_atoms": 0.5, "formation_energy_eV_per_atom": -1.133, "structure_is_by_analogy": true}, {"formula": "Ru2Ge3", "space_group": "Pbcn", "share_of_atoms": 0.347, "formation_energy_eV_per_atom": -0.326, "structure_is_from": "the Materials Project"}, {"formula": "RhGe", "space_group": "Pnma", "share_of_atoms": 0.083, "formation_energy_eV_per_atom": -0.558, "structure_is_from": "the Materials Project"}, {"formula": "Ru", "share_of_atoms": 0.069}], "energy_above_that_mixture_meV_per_atom": 99}, "notes_on_the_results": {"notes": ["No lower state came from starting with parallel spins.", "It has no gap, as the valence and conduction bands overlap, by at least 0.37 eV."]}, "run_times": {"relaxation_and_ground_state": ["The learned potential PET-MAD, first guess at the structure, which DFT may not use (4 atoms): 16 s on 4 vCPUs (AMD EPYC).", "r²SCAN single point, 4 runs (4 atoms): from 5 s (6×6×6 k-mesh, spin-polarised) to 11 s (9×9×9 k-mesh, spin-polarised, light settings) on 4 vCPUs, summing to 30 s.", "r²SCAN relaxation, 2 runs (4 atoms, 5 steps): 9 s (9×9×9 k-mesh) and 28 s (16×16×16 k-mesh) on 4 vCPUs (Intel Xeon).", "r²SCAN single point with band energies, 4 runs (4 atoms, 9×9×9 k-mesh): from 6 s (bands at 24 k-points) to 19 s (bands at 413 k-points) on 4 vCPUs (Intel Xeon), summing to 45 s.", "Together these used 8.5 vCPU-minutes."]}}